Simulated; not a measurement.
{"formula": "W3Mo3Al2", "space_group": "R32", "property": "plasma frequency and Fermi velocity", "method": {"name": "r²SCAN", "program": "The DFT code and BoltzTraP2 26.3.1", "known_error": "In our tests on 28 metals, its plasma frequencies missed the measured ones by 13% in the median and were mostly too high, most of all in the magnets Fe and FeSn, at 1.7 and 2.6 times the measured."}, "notes": ["BoltzTraP2 interpolated the bands from 213 irreducible k-points. The sums over the Fermi surface are at 300 K, without spin–orbit coupling. The plasma frequency is Drude's, unscreened. All electrons are taken to have one mean free path λ, which isn't calculated. Correlations that make electrons heavier are left out."], "values": {"plasma_frequency_eV": 4.27, "rms_fermi_velocity_1e5_m_per_s": 4.81, "resistivity_times_mean_free_path_1e-16_ohm_m2": 13.7, "lowest_plasma_frequency_eV": 4.27, "highest_plasma_frequency_eV": 4.28, "resistivity_times_mean_free_path_along_best_axis_1e-16_ohm_m2": 13.6, "resistivity_times_mean_free_path_along_worst_axis_1e-16_ohm_m2": 13.7}, "structure": {"cell": {"a": 7.014, "c": 8.587}, "sites": [["W", "9d", 0.2483, 0, 0], ["Mo", "9e", 0.7485, 0, 0.5], ["Al", "6c", 0, 0, 0.2518]], "relaxed_in": "r²SCAN", "starting_structure": "a calculated one from the Open Quantum Materials Database"}, "ground_state": {"method": "r²SCAN", "program": "dft", "energy_above_hull_meV_per_atom": 14, "magnetic_order": "none"}, "notes_on_the_results": {"notes": ["The plasma frequency is 4.27 eV in the ab plane and 4.28 along c, with a root mean square of 4.27. On their own k-mesh, these sums have 0.46 states per eV and atom at the Fermi level.", "The resistivity times λ is 13.7 × 10⁻¹⁶ Ω m² in the ab plane and 13.6 along c, with a harmonic mean of 13.7."]}, "run_times": {"this_property": ["r²SCAN single point with band energies (8 atoms, 500 k-points, bands at 88 k-points): 18 s on 4 vCPUs (AMD EPYC).", "r²SCAN single point with band energies, 2 runs (8 atoms, 500 k-points): 10 s (bands at 213 k-points) and 14 s (bands at 320 k-points) on 16 vCPUs (AMD EPYC).", "BoltzTraP2, band interpolation and Boltzmann transport, 2 runs (8 atoms): 4 s (4 bands, 88 irreducible k-points) and 5 s (5 bands, 213 irreducible k-points) on 4 vCPUs (AMD EPYC).", "Together these used 8.2 vCPU-minutes."]}}